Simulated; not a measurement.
{"formula": "CrSnS3", "space_group": "R-3", "property": "band gap and magnetic moments under pressure", "method": {"name": "r²SCAN+rVV10, from cells of slightly less and more volume with the shape and atoms relaxed, at 0 K", "program": "dft", "known_error": "In our tests of r²SCAN on nine mostly stiff crystals without moments, the gap's dE/d ln V was on average 1.0 eV from the measured one and its dE/dP 7 meV per GPa, though a soft crystal's error per GPa can be many times that, and those tests say nothing of a magnet's slopes."}, "notes": ["The slopes leave out spin–orbit coupling, which can change them.", "The remaining notes are on the crystal's structure and ground state.", "Without a U, the gap in r²SCAN+rVV10 of a compound with moments on an open d shell can be several times too narrow.", "r²SCAN+rVV10 can choose the wrong magnetic order, or give one to a crystal that really has none."], "caution": "The crystal's structure or ground state is in some doubt; see the notes after the results.", "values": {"gap_slope_with_pressure_meV_per_GPa": null, "gap_slope_with_log_volume_eV": null, "least_direct_gap_slope_with_log_volume_eV": null, "log_moment_slope_with_log_volume": null, "hydrostatic_bulk_modulus_GPa": null}, "structure": {"cell": {"a": 6.187, "c": 37.921}, "sites": [["Cr", "6c", 0, 0, 0.0899], ["Cr", "6c", 0, 0, 0.424], ["Sn", "6c", 0, 0, 0.2319], ["Sn", "6c", 0, 0, 0.3219], ["S", "18f", 0, 0.3405, 0.7215], ["S", "18f", 0.0016, 0.6339, 0.7933]], "relaxed_in": "r²SCAN+rVV10", "starting_structure": "a guess, made by putting other elements into a structure that a learned potential had relaxed, and scaling its cell"}, "ground_state": {"method": "r²SCAN+rVV10", "program": "dft", "energy_above_hull_meV_per_atom": 65, "band_gap_eV": 0.48, "band_gap_with_spin_orbit_eV": 0.48, "magnetic_order": "antiferromagnetic", "kind_of_order_is_decided_in_this_method": false}, "notes_on_the_results": {"notes": ["Under pressure the structure rearranges, with atoms moving by up to 0.23 Å, so the numbers that follow may be far off, and don't count as results. With 2% less and more volume (steps of 0.02 in ln V), and the shape and atoms relaxed, in the same magnetic order, the pressure changes by +0.32 and −0.31 GPa, which is a bulk modulus of 15.7 GPa. Each 1% of volume changes a by −0.07% and c by 1.15%. The r²SCAN+rVV10 gap changes by −253 meV when squeezed and by +225 meV when stretched, so dE/d ln V is 11.96 eV and dE/dP is −761.9 meV per GPa. The least direct gap changes by −234 meV when squeezed and by +216 meV when stretched, so its dE/d ln V is 11.24 eV and its dE/dP is −716.1 meV per GPa. The integral of the spin density's size, which is 0.69 μB per atom, changes by +0.21% when squeezed and by −0.11% when stretched, so d ln m/d ln V is −0.08.", "The remaining notes are on the crystal's structure and ground state.", "The crystal's relaxation began in space group R-3 with 10 atoms in the primitive cell, and didn't keep that symmetry.", "The magnetic order is undecided, since the lowest states are too close to rank with confidence.", "The pattern of the opposed spins is in doubt, since the order that was lowest in rougher runs seems to lack a change of structure by which the ground state gained."]}, "run_times": {"this_property": ["r²SCAN+rVV10 relaxation in a fixed cell, 5 runs (40 atoms, 64 k-points, spin-polarised): from 62 s (3 steps) to 2.3 min (7 steps) on 16 vCPUs (AMD EPYC), summing to 8.5 min.", "r²SCAN+rVV10 single point with band energies, 3 runs (40 atoms, 64 k-points, bands at 17 k-points, spin-polarised): 32 to 43 s each on 16 vCPUs (AMD EPYC), summing to 1.9 min.", "Together these used 2.8 vCPU-hours."]}}